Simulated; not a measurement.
{"material": "A monolayer of NbOF₂, of NbOI₂'s type", "series": ["Monolayers of NbOI₂'s type, with X and F: the element X changes", "Monolayers of NbOI₂'s type, with Nb and X: the element X changes"], "method": "Plane-wave PAW DFT in VASP, with static nuclei and a dipole correction, for a free-standing layer. It's relaxed in r²SCAN+rVV10 at 700 eV and 8×6 k-points, and everything is relaxed again in each of r²SCAN, PBEsol and LDA. The polar form's lattice is relaxed. HSE06 gives single points on the r²SCAN+rVV10 structures, at 450 eV and 6×4 k-points. Levels are generalised Kohn–Sham ones, on the mesh and the lines of symmetry, or for HSE06 on its mesh and at the main method's edges and valleys. Spin–orbit coupling is left out unless it's named, and starts with spin were tried in r²SCAN+rVV10. The layer's type of structure is assumed, and it may never have been made in that form. The polar form is tested by shaking it and relaxing it again without symmetry, in one cell. A reversal is the same in every cell, on the polar form's lattice. Its path is a climbing-image elastic band without symmetry, by way of the lowest of several forms that lie midway between the polarities. Any other of those that lies under that band's top gets a band too, and the lowest top, to within 1%, is the barrier. It's tested for a lower way beside it, by its curvatures or, if it's a midway form, by a shake. HSE06's barrier is only the highest of its energies at the summits and wells of r²SCAN+rVV10's path, and not its own saddle's. Real layers switch by nuclei and moving walls, so the barrier gives no coercive field or Curie temperature. The FFT grids are set by hand, so that compared runs share them, and VASP warns wherever one is under its accurate size.", "definitions": "The layer has metal–oxygen chains along x, which halogens bridge along y, in a rectangular cell of 8 atoms. Its polar shift is the metals' along x, from midway between their oxygens. The pairing is the difference between the long and short metal–metal distances along y. The polarisation is the dipole per area, from Berry phases on the straight way from no shift, and the effective charge is a metal's share of that dipole over the shift. The barrier is the top of the path over the polar form, with that form's lattice held.", "known_errors": ["Against measurements, r²SCAN+rVV10's mean absolute error, as a share of their mean, is 0.4% for lattice constants (16 values; 8% in changes between like cases, with 15 of 16 the right way; mark met); 21% for polar displacements in the types of NbOI₂ and CuInP₂S₆ (8 values, mostly too low; 33% in changes between like cases, with 5 of 5 the right way; mark missed); 5% for the metals' pairing in NbOI₂'s type (3 values, mostly too high; 16% in changes between like cases, with 3 of 3 the right way; mark met); and it's right on whether one cell is polar, antipolar or centred for 17 of 17 compounds (mark met). The marks are our own, and were set beforehand. Nearly all those measurements are of bulk crystals, and some at room temperature. They don't include the lattices of SnS, SnSe, GeS or GeSe, on which the methods differ far more.", "Polarisations and barriers weren't checked against measurements. In an early sample of these monolayers, r²SCAN+rVV10's barriers differ from the RPA's by 4.6% (4 cases, mostly above, and 8% at worst). A barrier depends steeply on the lattice. Repeats with other shakes and four times the search found no lower form, and moved the relaxed barriers by up to 0.2 meV a cell in SnS, GeSe and In₂Se₃, and 2.5 meV (0.9%) in CuInP₂S₆.", "In an early sample, Quantum ESPRESSO differs from VASP by 0.1% (2 cases, mostly below, and 0.8% at worst) in the polarisation, and 3.0% (2 cases, and 47% at worst) in the barrier. Each such percentage is the sum of the differences' sizes over the sum of the values'. A later case can differ by more than the sample's worst.", "Band edges and gaps weren't checked against measurements. These methods' gaps, HSE06's included, are usually under a free layer's quasiparticle gap."], "doubts": ["Some of these results are doubtful; see the notes after them."], "verdict": {"r²SCAN+rVV10": "The polar form is a local minimum.", "r²SCAN": "The polar form is a local minimum.", "PBEsol": "The polar form is a local minimum.", "LDA": "It has no polar well along x. When shaken it falls by 12.3 meV a cell, to a form whose shift is 0.01 Å in size. So no barrier is given.", "methods_agree_on_whether_it_has_a_stable_polar_form": "no", "lower_forms": "Another form, listed below or met on the path of reversal, lies under it by at least 18 meV a cell in r²SCAN+rVV10, 20 meV a cell in r²SCAN, 13 meV a cell in PBEsol and 4 meV a cell in LDA."}, "form_relaxed_from_a_polar_start": {"r²SCAN+rVV10": {"lattice_A": [3.84, 5.926], "thickness_A": 3.15, "polar_shift_A": 0.083, "pairing_A": 0.55}, "r²SCAN": {"lattice_A": [3.85, 5.946], "thickness_A": 3.15, "polar_shift_A": 0.096, "pairing_A": 0.557}, "PBEsol": {"lattice_A": [3.845, 5.911], "thickness_A": 3.14, "polar_shift_A": 0.085, "pairing_A": 0.53}, "LDA": {"lattice_A": [3.806, 5.869], "thickness_A": 3.11, "polar_shift_A": 0.007, "pairing_A": 0.521}, "r²SCAN+rVV10_bonds_A": ["Nb: 1 O at 1.84, 1 O at 2.00, 2 F at 2.07, 2 F at 2.09"], "polarisation_pC_per_m": {"r²SCAN+rVV10": 116.0, "r²SCAN": 133.0, "PBEsol": 123.0, "HSE06": 114.0}, "effective_charge_e": {"r²SCAN+rVV10": 10.0, "r²SCAN": 9.9, "PBEsol": 10.3, "HSE06": 9.8}, "gap_eV": {"r²SCAN+rVV10": 0.539, "r²SCAN": 0.544, "PBEsol": 0.237, "PBEsol with spin–orbit coupling": 0.236, "LDA": 0.095, "HSE06": 1.458}, "valence_and_conduction_edges_against_the_vacuum_above_eV": {"r²SCAN+rVV10": [-6.349, -5.81], "r²SCAN": [-6.313, -5.769], "PBEsol": [-6.046, -5.809], "PBEsol with spin–orbit coupling": [-6.047, -5.811], "LDA": [-6.245, -6.15], "HSE06": [-7.032, -5.574]}, "their_places": {"r²SCAN+rVV10": ["X", "Y"], "PBEsol with spin–orbit coupling": ["X", "Y"], "HSE06": ["X", "Y"]}}, "other_forms'_energies_on_that_lattice_meV_per_cell": {"with no polar shift": {"r²SCAN+rVV10": 9.97, "r²SCAN": 17.3, "PBEsol": 11.42, "LDA": 0.0, "HSE06": 30.29}, "with the cell's two metals shifted opposite ways": {"r²SCAN+rVV10": -4.61, "r²SCAN": -5.88, "PBEsol": -2.89, "LDA": -0.13}, "antipolar, with alternate rows of cells reversed": {"r²SCAN+rVV10": -6.7, "r²SCAN": -8.2, "PBEsol": -3.7}}, "other_forms'_energies_on_their_own_lattices_meV_per_cell": {"with no polar shift": {"r²SCAN+rVV10": 5.9, "r²SCAN": 9.6, "PBEsol": 6.4, "LDA": 0.0}, "with the cell's two metals shifted opposite ways": {"r²SCAN+rVV10": -17.61, "r²SCAN": -20.09, "PBEsol": -13.47, "LDA": -4.48}}, "reversal_with_the_lattice_held": {"barrier_meV_per_cell": {"r²SCAN+rVV10": 2.45, "r²SCAN": 6.38, "HSE06": 12.95}, "deeper_well": "In r²SCAN+rVV10 and r²SCAN this path passes through a deeper well, out of which the climb is greater than the barrier.", "methods_agree_that_the_top_is_above_the_polar_form": "yes", "route": {"r²SCAN+rVV10": "Relaxed from a start by way of the form with the cell's two metals shifted opposite ways, or of any lower one that a shake of it led to.", "r²SCAN": "By the form with the cell's two metals shifted opposite ways, with a top on each side of that."}, "r²SCAN+rVV10_path": {"distance_over_all_atoms_A": [0.0, 0.12, 0.26, 0.35, 0.49, 0.61, 0.69, 0.77, 0.86, 0.94], "energy_meV_per_cell": [0.0, 0.3, -3.9, -4.8, -5.7, 2.4, 0.1, 0.1, 0.1, 0.0], "polar_shift_A": [0.08, 0.08, 0.01, 0.0, 0.0, -0.05, -0.08, -0.08, -0.08, -0.08], "bonds_at_the_top_A": ["Nb: 1 O at 1.91, 1 O at 1.94, 2 F at 2.06, 2 F at 2.11", "Nb: 1 O at 1.83, 1 O at 2.01, 3 F at 2.08, 1 F at 2.09"], "largest_force_left_at_the_top_eV_per_A": 0.004}}, "other_forms_in_larger_cells": {"search": "The learned potential PET-MAD relaxed 96 shaken starts in cells of 1×1, 2×1 and 1×2, on the polar form's lattice. r²SCAN+rVV10 then roughly relaxed its lowest other forms, which can lead back to one that is listed above.", "r²SCAN+rVV10": [{"cell": "2×1", "energy_over_the_polar_form_meV_per_cell": 0.0, "space_group_within_0.1_A": "Pmm2", "size_of_its_step_V": 0.0, "thickness_A": 3.15}, {"cell": "2×1", "energy_over_the_polar_form_meV_per_cell": -18.0, "space_group_within_0.1_A": "Pbam", "size_of_its_step_V": 0.0, "thickness_A": 3.16}]}, "r²SCAN+rVV10_structure_relaxed_from_a_polar_start": {"cell_A": [[3.8401, 0.0, 0.0], [0.0, 5.9256, 0.0], [0.0, 0.0, 18.0]], "fractional_positions": {"Nb": "0.0310 0.7732 0.5000; 0.0310 0.2268 0.5000", "O": "0.5095 0.7586 0.5000; 0.5095 0.2414 0.5000", "F": "0.0074 0.0000 0.5876; 0.0074 0.0000 0.4124; 0.0031 0.5000 0.5736; 0.0031 0.5000 0.4264"}}, "notes_on_the_results": {"doubts": ["In LDA the gap of the relaxed form is under 0.15 eV, or closed (bands that overlap can show as a negative gap, or as a small positive one). So small a gap is rough, since the k-mesh and the smearing can move it by a few hundredths of an eV or more.", "In PBEsol the path's top didn't settle, so no barrier is given."]}, "run_times": ["r²SCAN+rVV10 relaxation in VASP, 7 runs (8 atoms): 228 to 2,170 s each on 16 vCPUs (AMD EPYC).", "r²SCAN+rVV10 single point and bands in VASP (8 atoms): 279 s on 32 vCPUs (AMD EPYC).", "r²SCAN+rVV10 relaxation in VASP, 10 runs (8 to 16 atoms): 357 to 1,895 s each on 32 vCPUs (AMD EPYC, Intel Xeon).", "r²SCAN+rVV10 elastic band in VASP, 8 runs (8 atoms): 1,863 to 4,529 s each on 32 vCPUs (AMD EPYC).", "r²SCAN+rVV10 Berry phases in VASP (8 atoms): 1,099 s on 32 vCPUs (AMD EPYC).", "r²SCAN relaxation in VASP, 4 runs (8 atoms): 717 to 3,107 s each on 16 vCPUs (AMD EPYC).", "r²SCAN single point and bands in VASP (8 atoms): 1,708 s on 32 vCPUs (AMD EPYC).", "r²SCAN relaxation in VASP, 6 runs (8 to 16 atoms): 370 to 1,429 s each on 32 vCPUs (AMD EPYC, Intel Xeon).", "r²SCAN elastic band in VASP, 3 runs (8 atoms): 1,904 to 1,983 s each on 32 vCPUs (AMD EPYC).", "r²SCAN Berry phases in VASP (8 atoms): 896 s on 32 vCPUs (AMD EPYC).", "PBEsol relaxation in VASP, 4 runs (8 atoms): 300 to 1,127 s each on 8 vCPUs (Intel Xeon).", "PBEsol single point and bands in VASP (8 atoms): 186 s on 16 vCPUs (AMD EPYC).", "PBEsol single point and bands with spin–orbit coupling in VASP (8 atoms): 1,256 s on 32 vCPUs (Intel Xeon).", "PBEsol relaxation in VASP, 7 runs (8 to 16 atoms): 306 to 1,850 s each on 16 vCPUs (AMD EPYC, Intel Xeon).", "PBEsol elastic band in VASP, 3 runs (8 atoms): 1,839 to 2,707 s each on 32 vCPUs (AMD EPYC).", "PBEsol Berry phases in VASP (8 atoms): 719 s on 16 vCPUs (AMD EPYC).", "LDA relaxation in VASP, 3 runs (8 atoms): 162 to 1,222 s each on 8 vCPUs (AMD EPYC, Intel Xeon).", "LDA single point and bands in VASP (8 atoms): 228 s on 16 vCPUs (AMD EPYC).", "LDA relaxation in VASP, 3 runs (8 atoms): 493 to 1,269 s each on 16 vCPUs (AMD EPYC).", "HSE06 single point in VASP, 7 runs (8 atoms): 545 to 991 s each on 32 vCPUs (AMD EPYC, Intel Xeon).", "r²SCAN+rVV10 single points with spin in VASP (8 atoms): 726 s on 32 vCPUs (Intel Xeon).", "r²SCAN+rVV10 single points with spin in VASP (8 atoms): 1,166 s on 16 vCPUs (AMD EPYC).", "HSE06 Berry phases in VASP (8 atoms): 1,286 s on 16 vCPUs (AMD EPYC).", "a search for other forms with the learned potential PET-MAD (16 atoms): 154 s on 16 vCPUs (AMD EPYC).", "r²SCAN+rVV10 single points in VASP (16 atoms): 213 s on 32 vCPUs (AMD EPYC)."]}